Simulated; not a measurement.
{"formula": "Ca2MgZnBi4", "space_group": "I-4m2", "property": "vacancy", "of": {"defect": "Zn vacancy", "charge": 0}, "method": {"name": "r²SCAN+rVV10 supercell, relaxed in a fixed cell", "program": "dft", "known_error": "In 25 pure metals the vacancy's energy was 0.3 eV from the measured one on average and up to 1.1 eV off; no alloy or metallic compound was checked, and of magnetic compounds only two oxides, whose O vacancies were 0.3 and 0.9 eV too high."}, "notes": ["It is in a supercell of 48 atoms that repeats every 10.0 Å.", "Its cell was run without spin, so no moment was looked for.", "In the compound the chemical potential of Zn is at most its element's, and wherever it is lower, the vacancy costs less by as much.", "The values leave out spin–orbit coupling."], "caution": "Some of these results are doubtful; see the notes after them.", "values": {"formation_energy_with_its_atom_put_in_its_element_eV": 0.47, "the_same_with_no_atom_moved_eV": 0.95, "element_as": "hcp Zn (space group P6_3/mmc)", "change_of_net_moment_muB": null}, "structure": {"cell": {"a": 4.482, "c": 22.491}, "sites": [["Ca", "4e", 0, 0, 0.1128], ["Mg", "2c", 0, 0.5, 0.25], ["Zn", "2d", 0, 0.5, 0.75], ["Bi", "4e", 0, 0, 0.3329], ["Bi", "4f", 0, 0.5, 0.5011]], "relaxed_in": "r²SCAN+rVV10", "starting_structure": "a calculated one from the Open Quantum Materials Database"}, "ground_state": {"method": "r²SCAN+rVV10", "program": "dft", "energy_above_hull_meV_per_atom": 35, "magnetic_order": "none"}, "notes_on_the_results": {"notes": ["The energy with no atom moved is rough, since it adds the gain by relaxing as found on the relaxation's coarser k-points.", "Relaxing moves the nearest atoms: 4 Bi by 0.08 Å outwards on average; 4 Mg by 0.11 Å inwards.", "The final run's finer k-points raised the vacancy's energy by 0.09 eV, which is included. One Bi lies 8.5 Å away, about as far as the supercell reaches, yet its bond to one Ca, which is 5.9 Å from the defect, goes from 3.38 to 3.48 Å. So the distortion may be that of the defect and its copies together, and a lone one's may differ. A learned potential (PET-OMat) gave DFT its first guess, and found no other low minimum by pushing the atoms around this vacancy."]}, "run_times": {"this_property": ["The learned potential PET-OMat, relaxations of a supercell with a vacancy (47 atoms, 1 defect position): 39 s on 16 vCPUs (AMD EPYC).", "r²SCAN+rVV10 relaxation in a fixed cell, 2 runs (12 k-points): 1.8 min (48 atoms, 6 steps) and 2.0 min (47 atoms, 9 steps) on 16 vCPUs (Intel Xeon).", "r²SCAN+rVV10 single point, 4 runs: from 45 s (8 atoms, 720 k-points) to 8.1 min (47 atoms, 120 k-points) on 16 vCPUs (Intel Xeon), summing to 16 min.", "r²SCAN+rVV10 single point (8 atoms, 72 k-points): 22 s on 4 vCPUs (Intel Xeon).", "Together these used 5.5 vCPU-hours.", "Its runs, timed or not, include those on the perfect crystal, but not any shared ones behind its element's energy."]}}